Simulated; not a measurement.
{"material": "amorphous Zr₅₈Ba₃₃Si₉ oxide", "family": "amorphous high-κ oxides", "design": {"base": "Zr", "second": "Si", "second_percent": 9, "third": "Ba", "third_percent": 33, "fourth": null, "fourth_percent": 0, "nitrogen": 0}, "nominal_atomic_percent": {"Ba": 12.36, "O": 62.55, "Si": 3.37, "Zr": 21.72}, "method": "One cell of this glass, which learned potentials quenched from the melt and DFT then relaxed. One cell's values scatter about the glass's. Springs kept the hot anions from pairing. So fast a quench leaves more disorder than a real glass has, and the composition may really crystallise or unmix. VASP then calculated the cells in r²SCAN+rVV10 at one k-point, without spin. A cell counts as relaxed if no force is over 0.15 eV/Å. A learned potential proposes how the ions follow a strain or a field, and directions in which it slides are pinned. That can leave one cell's modulus a fifth too high. The moduli are Voigt's averages, an upper bound. Neighbours are counted within 1.32 times the cation's usual distance to its three nearest anions, and their means are over the cations. The mean bond length averages each kind of bond's median. The formation energy is from the elements' crystals and molecules, whose runs had their own cutoff and k-meshes, with no correction. The electrons' responses are plain r²SCAN's. The spectrum is of independent electrons on a finer mesh, with the empty bands raised by HSE06's shift. Tauc's line is fitted where α is 30,000 to 200,000 per cm, and no gap is given where it ends well below the cells' lowest transitions. The index is at 633 nm, from ε∞ in a finite field, with that spectrum's dispersion.", "check_against_measurements": {"summary": "Against measurements on dense films and bulk glasses of oxides and oxynitrides, this method's mean error, and its root-mean-square error in a change, were: density 1% low and 5% (45 cases); Young's modulus 18% low and 21% (29 cases); index 1% high and 3% (34 cases); dielectric constant κ 3% low and 37% (76 cases); Tauc gap 13% low and 23% (31 cases, and 1 with no value). Over amorphous materials of all sorts, they were 1% high and 2% for 50 bond lengths, and 1% high and 13% for 53 coordination numbers. No formation energy or thermal conductivity was compared.", "properties": {"density": {"bar": "met", "least_change_taken_as_resolved": "12%"}, "Young's modulus": {"bar": "missed, with an error in a change of 21% (23% among films), against a bar of 11% and 64% for predicting no change", "least_change_taken_as_resolved": "26%"}, "refractive index": {"bar": "missed, with an error in a change of 4.1% among films, against a bar of 3.5% and 19% for predicting no change", "least_change_taken_as_resolved": "7%"}, "dielectric constant κ": {"bar": "missed, with an error in a change of 37% (45% among films), against a bar of 15% and 90% for predicting no change", "least_change_taken_as_resolved": "57%"}, "Tauc gap": {"bar": "missed, with an error in a change of 23%, against a bar of 9% and 39% for predicting no change", "least_change_taken_as_resolved": "26%"}, "mean bond length": {"bar": "missed, with an error in a change of 2.7% among films, against a bar of 2% and 22% for predicting no change", "least_change_taken_as_resolved": "4%"}, "mean coordination number": {"bar": "missed, with an error in a change of 13% (15% among films), against a bar of 10% and 69% for predicting no change", "least_change_taken_as_resolved": "17%"}}}, "known_limit": "In the comparison with measurements, five of nine films with much La or Zr had a calculated κ of 1.6 to 1.8 times the measured one, though two of LaLuO₃ had a third too little. So a rise in κ that comes from adding either may not be real.", "atoms_in_the_cell": {"Ba": 12, "O": 62, "Si": 3, "Zr": 22}, "density_g_per_cm3": 5.098, "youngs_modulus_gpa": 80.907, "mean_coordination": 6.405, "mean_bond_length_angstrom": 2.343, "formation_energy_ev_per_atom": -3.511, "static_dielectric_constant": 16.141, "refractive_index": 1.961, "tauc_gap_ev": 5.375, "bulk_modulus_gpa": 64.271, "shear_modulus_gpa": 31.355, "electronic_dielectric_constant": 3.734, "hse06_gap_between_levels_at_gamma_ev": 5.442, "failures": [], "structure_from_the_learned_potential": {"cubic_cell_side_angstrom": 11.577, "positions_angstrom": {"Ba": [[7.096, 10.194, 5.07], [1.011, 7.562, 1.195], [7.341, 9.786, 9.557], [5.332, 1.461, 7.781], [4.655, 5.913, 3.939], [4.231, 3.941, 0.042], [7.769, 4.624, 1.852], [2.21, 11.473, 2.346], [3.537, 4.944, 7.725], [0.144, 3.495, 2.482], [7.87, 3.747, 5.747], [1.99, 8.655, 5.044]], "O": [[0.697, 9.456, 3.024], [11.229, 0.455, 2.663], [8.197, 5.777, 4.181], [10.866, 8.725, 5.307], [4.599, 10.703, 1.216], [3.291, 10.491, 6.52], [8.854, 1.861, 1.513], [5.966, 1.279, 1.446], [6.069, 10.576, 7.388], [11.417, 0.323, 7.426], [1.831, 3.634, 10.313], [3.147, 7.63, 8.26], [7.83, 2.219, 9.099], [7.808, 5.508, 7.975], [4.738, 2.535, 5.264], [11.46, 5.224, 0.577], [5.619, 8.324, 11.123], [7.282, 2.341, 3.632], [10.104, 11.115, 5.308], [2.545, 4.609, 5.175], [11.465, 2.409, 0.315], [9.455, 4.731, 9.823], [2.788, 1.988, 7.164], [6.187, 7.012, 1.665], [8.466, 11.463, 3.24], [3.048, 1.338, 0.106], [9.033, 8.598, 3.363], [0.598, 11.509, 11.431], [8.38, 7.832, 6.263], [6.964, 3.261, 11.424], [1.371, 6.642, 6.613], [9.74, 2.236, 4.019], [7.24, 10.918, 0.801], [9.126, 0.52, 10.69], [5.454, 0.106, 3.509], [5.907, 7.786, 8.41], [11.4, 6.07, 3.954], [9.142, 10.858, 8.077], [3.363, 8.031, 2.928], [3.044, 9.4, 0.121], [9.954, 10.085, 1.336], [2.51, 0.332, 9.289], [10.193, 5.551, 6.353], [8.11, 7.916, 0.113], [0.441, 3.168, 5.276], [11.223, 2.258, 9.373], [3.028, 2.198, 3.23], [5.316, 8.179, 5.791], [4.238, 9.826, 9.4], [5.41, 3.852, 9.062], [0.938, 9.562, 7.551], [5.628, 5.337, 6.205], [0.133, 5.67, 8.861], [5.712, 0.479, 10.307], [1.391, 0.721, 5.292], [6.713, 5.786, 10.898], [1.485, 7.767, 10.272], [5.312, 3.993, 2.433], [10.43, 8.023, 8.269], [6.284, 9.543, 2.528], [9.572, 2.156, 6.856], [3.646, 6.794, 0.313]], "Si": [[8.584, 1.496, 3.103], [6.631, 7.168, 0.092], [5.962, 11.222, 1.984]], "Zr": [[4.628, 9.244, 7.439], [3.915, 11.247, 10.835], [0.543, 5.21, 5.544], [9.651, 1.225, 8.665], [11.427, 4.261, 10.479], [2.617, 2.539, 5.196], [6.617, 6.906, 6.825], [10.54, 10.192, 3.477], [9.769, 6.083, 8.252], [3.542, 8.014, 10.276], [7.27, 4.192, 9.613], [9.544, 7.069, 4.76], [10.559, 9.882, 7.011], [1.379, 1.613, 10.515], [7.302, 1.319, 11.353], [1.908, 0.107, 7.308], [10.519, 0.496, 0.721], [5.183, 2.2, 3.31], [8.165, 9.251, 1.623], [4.548, 8.534, 1.507], [0.985, 7.632, 8.393], [10.914, 1.412, 5.565]]}}, "structure_relaxed_by_dft": {"cubic_cell_side_angstrom": 11.55, "positions_angstrom": {"Ba": [[7.101, 10.2, 5.086], [1.028, 7.519, 1.189], [7.343, 9.794, 9.526], [5.275, 1.447, 7.794], [4.689, 5.914, 3.986], [4.244, 3.944, 0.035], [7.768, 4.634, 1.879], [2.209, 11.432, 2.349], [3.475, 4.886, 7.732], [0.172, 3.442, 2.473], [7.771, 3.719, 5.793], [2.007, 8.628, 5.021]], "O": [[0.7, 9.415, 3.0], [11.198, 0.434, 2.659], [7.981, 5.853, 4.325], [10.835, 8.679, 5.262], [4.601, 10.693, 1.23], [3.284, 10.463, 6.501], [8.838, 1.849, 1.493], [5.965, 1.3, 1.453], [6.044, 10.567, 7.377], [11.368, 0.31, 7.399], [1.849, 3.62, 10.285], [3.152, 7.609, 8.217], [7.81, 2.212, 9.06], [7.792, 5.495, 7.966], [4.723, 2.56, 5.251], [11.449, 5.186, 0.598], [5.638, 8.335, 11.096], [7.264, 2.388, 3.618], [10.056, 11.066, 5.271], [2.517, 4.616, 5.141], [11.428, 2.374, 0.285], [9.436, 4.719, 9.819], [2.752, 2.007, 7.142], [6.353, 7.106, 1.65], [8.404, 11.464, 3.236], [3.028, 1.316, 0.118], [8.984, 8.535, 3.348], [0.595, 11.446, 11.391], [8.409, 7.892, 6.332], [6.989, 3.266, 11.42], [1.333, 6.63, 6.583], [9.729, 2.251, 3.984], [7.231, 10.89, 0.813], [9.113, 0.499, 10.64], [5.426, 0.14, 3.527], [5.917, 7.783, 8.392], [11.263, 6.019, 3.926], [9.092, 10.84, 8.012], [3.382, 7.998, 2.913], [3.068, 9.352, 0.144], [9.889, 10.036, 1.342], [2.525, 0.34, 9.245], [10.143, 5.542, 6.353], [8.155, 7.929, 11.536], [0.434, 3.149, 5.281], [11.221, 2.262, 9.306], [3.008, 2.223, 3.195], [5.326, 8.167, 5.763], [4.227, 9.786, 9.381], [5.386, 3.821, 9.068], [0.93, 9.538, 7.492], [5.569, 5.331, 6.279], [0.143, 5.661, 8.851], [5.7, 0.476, 10.3], [1.391, 0.703, 5.259], [6.69, 5.765, 10.871], [1.522, 7.731, 10.252], [5.316, 4.03, 2.419], [10.423, 8.025, 8.289], [6.266, 9.546, 2.565], [9.511, 2.115, 6.802], [3.724, 6.744, 0.312]], "Si": [[8.552, 1.519, 3.088], [6.68, 7.176, 0.035], [5.966, 11.219, 2.007]], "Zr": [[4.621, 9.213, 7.413], [3.907, 11.202, 10.816], [0.5, 5.191, 5.518], [9.64, 1.212, 8.622], [11.41, 4.232, 10.454], [2.599, 2.545, 5.172], [6.625, 6.898, 6.805], [10.501, 10.128, 3.445], [9.749, 6.085, 8.264], [3.567, 7.971, 10.245], [7.261, 4.171, 9.593], [9.481, 7.054, 4.785], [10.502, 9.822, 6.981], [1.381, 1.598, 10.483], [7.3, 1.316, 11.335], [1.885, 0.098, 7.273], [10.485, 0.452, 0.707], [5.155, 2.224, 3.291], [8.094, 9.166, 1.612], [4.579, 8.529, 1.509], [0.998, 7.625, 8.37], [10.875, 1.386, 5.522]]}}, "run_times": ["melt and quench on the learned potential PET-MAD-S 1.6 (with VASP's single points, to correct its pressure), 6 runs (99 to 101 atoms): 4,994 to 6,849 s each on 4 vCPUs (AMD EPYC, Intel Xeon).", "r²SCAN+rVV10 relaxation in VASP, 6 runs (99 to 101 atoms): 381 to 2,844 s each on 16 vCPUs (AMD EPYC, Intel Xeon).", "r²SCAN response to a field in VASP, 4 runs (99 to 101 atoms): 1,507 to 3,226 s each on 16 vCPUs (AMD EPYC, Intel Xeon).", "r²SCAN+rVV10 force constants in VASP, 4 runs (99 to 101 atoms): 611 to 1,458 s each on 16 vCPUs (AMD EPYC, Intel Xeon).", "r²SCAN+rVV10 elastic constants in VASP, 6 runs (99 to 101 atoms): 528 to 1,787 s each on 16 vCPUs (AMD EPYC, Intel Xeon).", "HSE06 levels in VASP, 4 runs (99 to 101 atoms): 165 to 511 s each on 16 vCPUs (AMD EPYC).", "r²SCAN optical spectrum in VASP, 4 runs (99 to 101 atoms): 870 to 1,232 s each on 16 vCPUs (Intel Xeon)."]}